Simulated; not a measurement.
{"formula": "InGaSb2", "space_group": "I-42d", "property": "thermal expansion", "method": {"name": "the quasi-harmonic approximation to first order (Grüneisen's relation), by finite displacements in r²SCAN+rVV10", "program": "The DFT code for the forces and stresses, with our own scripts for the phonons and their sums", "known_error": "In our test of r²SCAN on 31 insulators without moments, mostly simple and all bonded in three dimensions, the mean coefficient near 300 K was typically 9% from the measured one, and nine in ten were within 20%, while the seven whose axes were compared, all uniaxial, were typically 1 × 10⁻⁶/K off along an axis and 4 at worst, which a crystal that expands more may exceed."}, "notes": ["The phonons are frozen waves at 3 special wavevectors, in supercells of up to 32 atoms, with the crystal pulled and pushed by up to 0.8%.", "The modes and the stiffness are kept as at 0 K, so above 300 K a real crystal's coefficient usually rises further than these do.", "The full quasi-harmonic approximation, which lets the crystal soften as it swells and here, as a simplification, takes each frequency as a straight line in the strain, is no surer than the first order.", "The listed modes are at the volume of 0 K, and their Grüneisen parameters are for pressure from all sides. A single mode's is less sure than a group's, above all at a low frequency.", "Left out are defects, melting and other changes of phase, and any anharmonicity beyond the modes' shift with strain.", "A mean coefficient is over the directions, and at one temperature unless a range is named. The bulk moduli are Reuss's bound. Those at 0 and 300 K are the static lattice's at those temperatures' volumes, so they have only the softening that comes from swelling. The modes are grouped by frequency, and their Grüneisen parameters are weighted by heat capacity. Those, the thermal pressures and any compliances are at the volume of 0 K with zero-point motion, and the mean coefficient is the thermal pressure over three times the modulus there.", "Wavevectors q are in the reciprocal axes of the conventional cell.", "The values leave out spin–orbit coupling.", "The remaining notes are on the crystal's structure and ground state.", "The ground state's two gaps alone don't show whether spin–orbit coupling has inverted the bands.", "With spin–orbit coupling a gap in r²SCAN+rVV10 is usually too narrow, unless the bands are inverted, so it needn't be nearer the real one than the gap without."], "caution": "The crystal's structure or ground state is in some doubt; see the notes after the results.", "values": {"mean_linear_expansion_at_300_K_1e-6_per_K": 6.2, "expansion_by_axis_at_300_K_1e-6_per_K": {"a": 6.5, "b": 6.5, "c": 5.7}, "thermal_pressure_by_axis_at_300_K_MPa_per_K": {"a": 0.94, "b": 0.94, "c": 0.9}, "compliances_at_0_K_per_TPa": {"S11 + S12": 13.3, "S13": -6.67, "S33": 20.3}, "mean_linear_expansion_by_temperature_1e-6_per_K": {"100 K": 3.5, "200 K": 5.7, "300 K": 6.2, "400 K": 6.4, "500 K": 6.5, "700 K": 6.6, "1000 K": 6.7, "1300 K": 6.7}, "mean_linear_expansion_from_300_to_1000_K_1e-6_per_K": 6.6, "fully_quasi_harmonic_expansion_at_300_K_1e-6_per_K": 6.4, "mean_gruneisen_parameter_at_300_K": 0.73, "mean_frequency_by_third_of_the_modes_cm-1": {"lowest": 52, "middle": 143, "highest": 200}, "gruneisen_parameter_by_third_of_the_modes": {"lowest": -0.5, "middle": 1.2, "highest": 1.5}, "part_of_mean_expansion_by_third_of_the_modes_1e-6_per_K": {"lowest": -1.4, "middle": 3.5, "highest": 4.1}, "thermal_pressure_at_300_K_MPa_per_K": 0.93, "zero_point_swelling_percent_of_volume": 0.29, "volume_at_300_K_Å3_per_atom": 31.58, "density_at_300_K_g_per_cm3": 5.63, "static_bulk_modulus_GPa": 50, "bulk_modulus_at_0_K_GPa": 50, "bulk_modulus_at_300_K_GPa": 49, "heat_capacity_at_constant_pressure_at_300_K_J_per_K_mol_atoms": 24.1, "specific_heat_at_300_K_J_per_g_K": 0.225, "calculated_wavevectors": [{"at": "q = (1/4, 0, 1/4)", "percent_of_zone": 25.0, "modes_as_cm-1_and_gruneisen_parameter": [[28, 0.0], [34, 0.2], [50, -0.9], [54, -0.4], [54, 0.3], [58, -0.6], [61, -0.3], [69, -0.3], [73, -0.2], [124, 1.2], [134, 1.2], [138, 1.3], [156, 1.4], [162, 1.3], [168, 1.3], [175, 1.42], [177, 1.51], [180, 1.39], [199, 1.6], [200, 1.63], [204, 1.56], [208, 1.6], [213, 1.53], [216, 1.43]]}, {"at": "q = (1/4, 0, 3/4)", "percent_of_zone": 25.0, "modes_as_cm-1_and_gruneisen_parameter": [[38, -0.3], [46, -0.7], [48, -1.1], [50, -1.2], [52, -0.3], [55, -0.8], [60, -0.5], [65, -0.5], [83, 1.1], [112, 1.2], [129, 1.3], [142, 1.4], [159, 1.3], [171, 1.4], [175, 1.36], [176, 1.41], [177, 1.44], [179, 1.43], [200, 1.56], [203, 1.47], [205, 1.62], [208, 1.55], [209, 1.54], [215, 1.5]]}, {"at": "q = (1/2, 1/4, 1/4)", "percent_of_zone": 50.0, "modes_as_cm-1_and_gruneisen_parameter": [[41, -1.1], [44, -0.8], [46, -0.8], [49, -0.3], [54, -0.1], [56, -0.5], [61, -0.1], [71, -0.1], [101, 1.1], [120, 1.0], [128, 1.1], [129, 1.0], [159, 1.4], [166, 1.5], [172, 1.44], [175, 1.41], [178, 1.38], [179, 1.44], [200, 1.59], [202, 1.51], [205, 1.48], [207, 1.53], [211, 1.63], [213, 1.54]]}]}, "structure": {"cell": {"a": 6.322, "c": 12.56}, "sites": [["In", "4a", 0, 0, 0], ["Ga", "4b", 0, 0, 0.5], ["Sb", "8d", 0.2729, 0.25, 0.125]], "relaxed_in": "r²SCAN+rVV10", "starting_structure": "a calculated one from the Alexandria database"}, "ground_state": {"method": "r²SCAN+rVV10", "program": "dft", "energy_above_hull_meV_per_atom": 5, "magnetic_order": "none"}, "notes_on_the_results": {"notes": ["As a check, another set that samples the zone more coarsely (3 special wavevectors, in supercells of up to 32 atoms) gives a mean coefficient of 6.1 × 10⁻⁶/K and a mean Grüneisen parameter of 0.71, both at 300 K. Along an axis the two sets' coefficients differ by up to 0.8 × 10⁻⁶/K. Both sets were chosen by the learned potentials PET-OMAD and PET-MAD, which give 4.9 and 6.3 × 10⁻⁶/K for the mean coefficient at 300 K, on structures that the potentials relaxed and DFT didn't.", "In the coarser set of wavevectors, the Grüneisen parameters of the groups of modes differ by up to 0.06, and their mean frequencies by up to 1%.", "Modes with a negative Grüneisen parameter cancel 19% of what the rest adds to the mean coefficient. In the coarser set that share is 22%.", "In DFT the crystal has no imaginary mode at the wavevectors that were calculated for these numbers, near the volume that zero-point motion gives it. The electrons are smeared by 0.25 eV, which can hide an instability that comes from states near the Fermi level. The crystal is stable throughout the zone in the learned potentials PET-OMAD, PET-MAD and PET-OMat, on structures that the potentials relaxed and DFT didn't.", "A separate calculation of its harmonic spectrum, by frozen waves, found no imaginary mode at its own wavevectors.", "The remaining notes are on the crystal's structure and ground state.", "In r²SCAN+rVV10, a gap as narrow as this crystal's is often half the real one, or less."]}, "run_times": {"this_property": ["The learned potential PET-OMAD, relaxation, and quasi-harmonic phonons in supercells (8-atom unit cell): 1.9 min on 4 vCPUs (AMD EPYC).", "The learned potential PET-MAD, relaxation, and quasi-harmonic phonons in supercells (8-atom unit cell): 3.0 min on 4 vCPUs (AMD EPYC).", "The learned potential PET-OMat, relaxation, and quasi-harmonic phonons in supercells (8-atom unit cell): 69 s on 4 vCPUs (Intel Xeon).", "r²SCAN+rVV10 single point, 12 runs (8 atoms, 392 k-points): 44 to 49 s each on 4 vCPUs (Intel Xeon), summing to 9.4 min.", "r²SCAN+rVV10 single point, 252 runs (32 atoms): from 24 s (30 k-points) to 76 s (36 k-points) on 16 vCPUs, summing to 3.3 h.", "Together these used 54 vCPU-hours."]}}